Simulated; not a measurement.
{"conductor": "Ru2Al3 (Os2Al3 type)", "grain_boundary": "asymmetric 80° boundary (5 1 2)/(1 -1 -10)", "series": ["Asymmetric high-angle grain boundaries in Ru2Al3 (Os2Al3 type)"], "method_of_the_energies": "Plane-wave PAW DFT in our DFT code, at 0 K, without vibrations or spin–orbit coupling. The periodic cell has 265 atoms, and two boundaries about 16 Å apart, which an inversion makes alike. r²SCAN relaxed its atoms (to 0.015 eV/Å, on a coarser mesh, and without the program's test for saddles) and its third vector. The energies are single points on a mesh of 18 k-points in the whole zone, in a single layer along the normal, with a Gaussian smearing of 0.15 eV extrapolated to none, and with the search for lower electronic states on. Those in PBEsol and RPBE are on r²SCAN's structures, scaled evenly to each method's own bulk volume. The plane waves fade out smoothly around 450 eV in r²SCAN, 450 eV in PBEsol and 450 eV in RPBE. The boundary's energy is the excess over the perfect crystal, strained as each grain is, on the same k-points in the plane, so that much of their error cancels.", "method_of_the_resistance": "Landauer transmission at zero bias between two semi-infinite perfect crystals, from plane-wave PAW DFT in our DFT code, in r²SCAN, PBEsol and LAK (the meta-GGA of Lebeda, Aschebrock and Kümmel), all on one structure. The junction's potential comes from a slab of 393 atoms, with about 15 Å or more of each crystal, k-points that span 38 Å or more, a Gaussian smearing of 0.1 eV and no search for lower electronic states. Each crystal's potential comes from a bulk run of its own. The plane waves fade out smoothly around 450 eV in r²SCAN, 360 eV in PBEsol and 570 eV in LAK. The conductance per area, G, is averaged over the electrons' energies at 300 K, with the atoms at rest, and is summed over 50 inequivalent k-points in r²SCAN, on a fixed mesh of 12×8. With G₁ and G₂ the perfect crystals' ballistic conductances, the specific resistance is 1/G − (1/G₁ + 1/G₂)/2, a formula that takes the arriving electrons' directions to be randomised. 1 fΩ m² is 10⁻¹⁵ Ω m². The junction is one boundary of the periodic cell, cut midway to the next on each side, and not relaxed again. The program's second, refined self-consistent run was left out.", "structure_found_by": "Learned potentials only proposed the structures. 4 independent searches, and one more from their best, made 14,535 trials on the learned NEP89 and PET-MAD-XS, many with annealing, that varied the grains' slide and the boundary's number of atoms, and exchanged unlike atoms, at the crystal's own composition. The learned PET-MAD ranked the best, and another learned potential annealed the lowest again. r²SCAN relaxed 17 candidates, and this is the lowest that ended soundly, as the relaxation's mesh ranked them. No larger repeat was tried, and the search kept the boundary to a layer about 10 Å thick.", "tests": "These tests began from our usual meshes, which have a single layer of k-points along the normal. We tested one randomly drawn high-angle boundary in each of nine conductors, in r²SCAN. Grains about 1.7 times as thick changed the energy by at most 3%. Outside MoSi2, they changed the resistance by 4% in Cu and by under 2% in the rest. In six, 18 Å of each crystal in place of 11, and a finer sum over k-points, each changed the resistance by under 1%. MoSi2's changed by 7% with a longer slab and by 2% with a finer sum. Searches twice as long, from other seeds, changed the energy by at most 1.9% for eight boundaries in elemental metals and eight in compounds, but two of their resistances by 5 and 9%. For one boundary each in CoAl, RhAl, IrAl, NiSi and NiSi2, 22 Å of each crystal in place of 15 changed the resistance by at most 0.4%, though a crystal's potential had strayed by up to 0.5 eV. On 15 ordered grain boundaries in 11 conductors, 25 Å of each crystal in the slab changed the resistance by at most 0.5%. As a second code, SIESTA with TBtrans repeated 21 of our smaller general boundaries and faults in PBEsol, on the same structures and by the same formula. Of those, 9 had guests, and all were drawn at random. Our DFT code's whole resistance differed from SIESTA's by a median 0.9%, and by at most 19%.", "lab_check": "We found no usable measurement of the resistance of a boundary or fault in such a compound. On elemental metals' clean boundaries this method missed its lab check, as in earlier studies, since real polycrystals resisted up to several times as much. These energies haven't been compared with measurements.", "geometry": {"chosen": "At random, from the boundaries with unlike planes on the two sides that fit a small periodic cell, are turned by over 15° and lie over 10° from a symmetric one. It stands for a general boundary, but isn't a draw from a real film's.", "lower grain": {"plane": "(5 1 2)", "along_x": "[1 -3 -1]"}, "upper grain": {"plane": "(1 -1 -10)", "along_x": "[-1 -1 0]"}, "disorientation_deg": 80, "that_smallest_equivalent_rotation's_axis_from_the_boundary's_normal_deg": 74, "largest_strain_of_either_grain_in_the_plane_percent": 0.47, "r²SCAN_lattice_constants_A": [3.077, 3.077, 14.286]}, "energy_J_m2": {"r²SCAN": 1.77, "PBEsol": 1.65, "RPBE": 1.48}, "resistance": {"r²SCAN": {"specific_resistance_fOhm_m2": 3.44, "conductance_per_fOhm_m2": 0.1743, "perfect_crystal's_ballistic_conductance_per_fOhm_m2": {"lower grain": 0.491, "upper grain": 0.39}, "percent_of_channels_reflected": {"lower grain": 64.5, "upper grain": 55.3}, "percent_that_must_reflect_for_want_of_a_channel_at_the_same_wavevector_of_this_cell": {"lower grain": 23.0, "upper grain": 2.0}, "change_in_the_resistance_on_every_other_k_point_percent": 0.0}, "PBEsol": {"specific_resistance_fOhm_m2": 3.34, "conductance_per_fOhm_m2": 0.1782, "perfect_crystal's_ballistic_conductance_per_fOhm_m2": {"lower grain": 0.495, "upper grain": 0.396}, "percent_of_channels_reflected": {"lower grain": 64.0, "upper grain": 55.0}, "percent_that_must_reflect_for_want_of_a_channel_at_the_same_wavevector_of_this_cell": {"lower grain": 22.0, "upper grain": 2.0}, "change_in_the_resistance_on_every_other_k_point_percent": 1.1}, "LAK": {"specific_resistance_fOhm_m2": 3.55, "conductance_per_fOhm_m2": 0.1705, "perfect_crystal's_ballistic_conductance_per_fOhm_m2": {"lower grain": 0.486, "upper grain": 0.388}, "percent_of_channels_reflected": {"lower grain": 64.9, "upper grain": 56.0}, "percent_that_must_reflect_for_want_of_a_channel_at_the_same_wavevector_of_this_cell": {"lower grain": 22.0, "upper grain": 2.0}, "change_in_the_resistance_on_every_other_k_point_percent": 0.2}}, "its_range_across_methods_as_percent_of_their_mean": 6.0, "resistivity_that_one_such_boundary_across_a_line_every_10_nm_would_add_uOhm_cm": {"r²SCAN": 34.4, "PBEsol": 33.4, "LAK": 35.5}, "resistance_over_that_of_a_wall_that_scatters_every_electron_at_random": {"r²SCAN": 1.5, "PBEsol": 1.5, "LAK": 1.5}, "copper_by_the_same_methods": {"of": "the mean of six asymmetric high-angle grain boundaries", "specific_resistance_fOhm_m2": {"r²SCAN": 0.185, "PBEsol": 0.184, "LAK": 0.19}, "this_one's_over_that": {"r²SCAN": 19, "PBEsol": 18, "LAK": 19}}, "another_form_of_this_boundary": {"about": "In r²SCAN, the next form, as the relaxation's mesh ranked them.", "energy_J_m2": 1.78, "specific_resistance_fOhm_m2": 3.77}, "the_boundary": {"about": "In r²SCAN, against the perfect crystal with as many atoms. An atom is disturbed if its dozen or so nearest neighbours lie, as a root mean square, over 0.25 Å from their places on either side, where one of the wrong element counts as missing.", "repeat's_area_A2": 112.9, "excess_volume_A3_per_A2": 0.45, "disturbed_atoms_per_nm2": 43.4, "thickness_of_their_layer_A": 7.3, "change_in_pairs_within_2.94_A_per_nm2": {"Al–Al": 0.0, "Al–Ru": -19.5, "Ru–Ru": 6.2}, "shortest_distances_A": {"Al–Al": {"here": 2.55, "in_the_bulk": 2.7}, "Al–Ru": {"here": 2.36, "in_the_bulk": 2.51}, "Ru–Ru": {"here": 2.49, "in_the_bulk": 3.02}}, "roomiest_hole's_distance_to_its_atoms_A": {"here": 2.24, "in_the_bulk": 1.73}}, "structure": {"repeat_in_the_plane_A": [[8.6729, 0.0, 0.0], [-0.061, 13.0142, 0.0]], "lower_crystal": {"fills_the_heights_below_A": -0.063, "vectors_A": [[-8.6729, 0.0, 0.0], [0.061, -13.0142, 0.0], [-1.6373, 2.531, 0.6006]], "atoms_A": [["Al", 4.336, 0.0, 0.0], ["Al", -5.249, -6.413, 0.969], ["Al", 2.035, -1.54, 0.232], ["Ru", -2.863, -4.816, 0.727], ["Ru", -0.35, -3.136, 0.474]]}, "atoms_between_A": [["Al", 4.336, 0.0, 0.0], ["Ru", 7.383, 5.674, 0.119], ["Al", 1.977, 11.476, 0.222], ["Al", 4.995, 4.083, 0.392], ["Ru", 8.245, 9.874, 0.444], ["Al", 2.7, 2.542, 0.631], ["Ru", 5.749, 8.206, 0.706], ["Al", 0.398, 0.995, 0.836], ["Al", 3.359, 6.606, 0.976], ["Ru", 6.626, 12.406, 1.065], ["Al", 1.061, 5.067, 1.228], ["Ru", 4.124, 10.738, 1.283], ["Al", 7.433, 3.512, 1.431], ["Al", 1.717, 9.124, 1.534], ["Ru", 5.06, 1.928, 1.697], ["Al", 8.086, 7.571, 1.79], ["Ru", 2.532, 0.247, 1.924], ["Al", 5.779, 6.064, 2.033], ["Al", 0.093, 11.671, 2.138], ["Ru", 3.404, 4.479, 2.325], ["Al", 6.425, 10.148, 2.402], ["Ru", 0.894, 2.75, 2.568], ["Al", 4.146, 8.614, 2.614], ["Al", 7.211, 1.15, 2.77], ["Ru", 1.77, 7.02, 2.921], ["Al", 4.865, 12.652, 2.967], ["Ru", 7.918, 5.291, 3.106], ["Al", 2.515, 11.114, 3.148], ["Al", 5.557, 3.724, 3.364], ["Ru", 0.093, 9.517, 3.411], ["Al", 3.221, 2.181, 3.563], ["Ru", 6.262, 7.863, 3.705], ["Al", 0.948, 0.582, 3.893], ["Al", 3.897, 6.333, 4.006], ["Ru", 7.252, 12.022, 4.123], ["Al", 1.596, 4.702, 4.215], ["Ru", 4.614, 10.42, 4.316], ["Al", 7.942, 3.086, 4.411], ["Al", 2.24, 8.888, 4.545], ["Al", -0.027, 7.198, 4.738], ["Ru", 5.68, 1.59, 4.749], ["Ru", 3.107, 12.832, 4.875], ["Al", 6.31, 5.745, 4.99], ["Al", 0.735, 11.194, 5.19], ["Al", 6.948, 9.732, 5.285], ["Ru", 4.063, 4.212, 5.378], ["Al", 4.646, 8.344, 5.673], ["Ru", 1.324, 2.371, 5.683], ["Al", 5.432, 12.249, 5.831], ["Al", 7.803, 0.745, 5.937], ["Ru", 8.409, 4.912, 6.01], ["Ru", 2.482, 6.918, 6.082], ["Al", 3.653, 1.906, 6.125], ["Al", 6.343, 3.446, 6.452], ["Ru", 6.954, 7.591, 6.666], ["Ru", 2.464, 10.116, 6.728], ["Al", 2.142, 4.562, 6.918], ["Al", 2.052, 12.913, 6.987], ["Al", 0.615, 8.394, 7.2], ["Al", 4.799, 5.835, 7.248], ["Ru", 4.6, 0.524, 7.816], ["Al", 0.132, 3.157, 7.955], ["Al", 0.309, 11.085, 8.032], ["Al", 4.473, 10.967, 8.033], ["Ru", 4.471, 8.208, 8.105], ["Al", 4.375, 3.261, 8.155], ["Ru", 0.279, 6.061, 8.155], ["Ru", 0.127, 0.621, 8.157], ["Al", 2.571, 6.668, 8.779], ["Al", 6.718, 9.452, 8.948], ["Ru", 6.755, 11.981, 9.025], ["Al", 6.638, 6.738, 9.028], ["Ru", 6.646, 4.187, 9.041], ["Al", 6.613, 1.567, 9.122], ["Al", 2.399, 1.499, 9.203], ["Al", 2.409, 9.455, 9.207], ["Ru", 2.376, 11.954, 9.213], ["Ru", 2.311, 4.172, 9.357], ["Al", 4.538, 4.902, 10.234], ["Al", 0.257, 7.604, 10.264], ["Al", 0.096, 4.881, 10.302], ["Ru", 0.191, 10.112, 10.314], ["Al", 4.546, 12.737, 10.359], ["Ru", 4.562, 10.173, 10.371], ["Ru", 0.198, 2.377, 10.412], ["Ru", 4.526, 2.365, 10.432], ["Al", 4.491, 7.707, 10.487], ["Al", 0.19, 12.67, 10.495], ["Ru", 6.716, 8.324, 11.371], ["Al", 6.711, 3.11, 11.423], ["Al", 6.709, 10.971, 11.489], ["Ru", 2.341, 8.346, 11.5], ["Al", 2.342, 5.806, 11.532], ["Al", 2.349, 3.043, 11.569], ["Al", 2.348, 10.942, 11.583], ["Al", 6.666, 5.84, 11.597], ["Ru", 6.723, 0.588, 11.628], ["Ru", 2.392, 0.569, 11.664], ["Ru", 0.183, 6.474, 12.608], ["Ru", 4.507, 6.473, 12.622], ["Al", 0.218, 1.28, 12.7], ["Al", 4.554, 1.252, 12.706], ["Al", 0.166, 9.11, 12.723], ["Al", 4.532, 9.133, 12.759], ["Al", 4.543, 3.951, 12.799], ["Al", 0.18, 3.963, 12.81], ["Ru", 4.514, 11.771, 12.83], ["Ru", 0.166, 11.774, 12.861], ["Ru", 2.365, 4.65, 13.824], ["Ru", 6.693, 4.674, 13.831], ["Al", 6.665, 12.47, 13.875], ["Al", 6.687, 7.331, 13.884], ["Al", 2.345, 12.454, 13.901], ["Al", 2.344, 7.3, 13.911], ["Ru", 6.683, 9.953, 13.989], ["Al", 6.715, 2.156, 13.992], ["Ru", 2.34, 9.951, 14.022], ["Al", 2.383, 2.124, 14.047], ["Ru", 0.203, 2.838, 15.06], ["Ru", 4.551, 2.839, 15.061], ["Al", 4.511, 10.642, 15.063], ["Al", 0.173, 10.63, 15.071], ["Al", 0.196, 5.483, 15.106], ["Al", 4.523, 5.482, 15.111], ["Ru", 4.516, 8.122, 15.175], ["Ru", 0.18, 8.119, 15.176], ["Al", 0.223, 0.317, 15.216], ["Al", 4.56, 0.322, 15.225], ["Al", 6.683, 8.827, 16.229], ["Al", 2.345, 8.808, 16.244], ["Ru", 6.726, 1.022, 16.266], ["Ru", 2.387, 1.013, 16.289], ["Al", 6.71, 3.661, 16.323], ["Al", 2.371, 3.66, 16.324], ["Ru", 6.694, 6.309, 16.359], ["Ru", 2.354, 6.299, 16.381], ["Al", 6.674, 11.527, 16.404], ["Al", 2.337, 11.509, 16.418]], "upper_crystal": {"fills_the_heights_above_A": 16.922, "vectors_A": [[-4.3364, 0.0, 0.0], [0.061, -13.0142, 0.0], [2.1771, -1.8182, 1.1955]], "atoms_A": [["Al", 6.709, 3.661, 16.324], ["Al", 6.735, -2.665, 6.686], ["Al", 6.715, 2.14, 14.006], ["Ru", 6.73, -1.092, 9.081], ["Ru", 6.72, 0.567, 11.611]]}}, "notes_on_the_results": {"doubts": ["In r²SCAN another form, within 0.01 J/m² of this one, resists 10% more."]}, "run_times": ["r²SCAN relaxation of the bulk, in our DFT code (5 atoms): 13 s on one H100.", "r²SCAN relaxation of the two strained crystals, in our DFT code (5 atoms): 58 s on one H100.", "search for the boundary's low forms, on the learned potentials NEP89, PET-MAD-XS and PET-MAD, 5 runs: 6,252 to 6,278 s each on 32 vCPUs (AMD EPYC).", "anneals by molecular dynamics, and relaxations with a learned potential, and not DFT, 3 runs (255 to 270 atoms): 671 to 857 s each on one shared H100.", "r²SCAN relaxation of a form of the boundary, in our DFT code, 17 runs (255 to 275 atoms): 11 to 23 s each on one H100.", "r²SCAN single points of the grains' perfect crystals, in our DFT code, 2 runs (5 atoms): 13 s each on one H100.", "r²SCAN single point of the bicrystal, in our DFT code, 2 runs (265 to 270 atoms): 77 to 90 s each on one H100.", "PBEsol relaxation of the bulk, in our DFT code (5 atoms): 146 s on 16 vCPUs (Intel Xeon).", "PBEsol single point of the bicrystal, in our DFT code (265 atoms): 48 s on one H100.", "PBEsol single points of the grains' perfect crystals, in our DFT code (5 atoms): 13 s on one H100.", "RPBE relaxation of the bulk, in our DFT code (5 atoms): 137 s on 16 vCPUs (Intel Xeon).", "RPBE single point of the bicrystal, in our DFT code (265 atoms): 44 s on one H100.", "RPBE single points of the grains' perfect crystals, in our DFT code (5 atoms): 14 s on one H100.", "r²SCAN transmission in our DFT code, 2 runs (393 to 395 atoms): 207 to 210 s each on one H100.", "PBEsol transmission in our DFT code (393 atoms): 166 s on one H100.", "LAK transmission in our DFT code (393 atoms): 249 s on one H100."]}